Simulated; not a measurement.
{"stack_from_the_bottom_up": "Rh(111) | RuAl(110)", "subject": "The electrical resistance and the adhesion of a clean, sharp join of two conductors, as at the floor of a via in a chip's wiring.", "series": ["Sharp joins with Rh(111) (what changes is the other conductor, and with it the match of the lattices)", "Sharp joins with RuAl(110) (what changes is the other conductor, and with it the match of the lattices)"], "method": {"structure": "Plane-wave PAW r²SCAN in our DFT code, at 0 K, with a smooth cutoff centred on 450 eV and no spin–orbit coupling. The slab has 100 atoms and 63 Å², with vacuum beyond it and a dipole correction. Its crystals share one plane lattice, at which each bulk was relaxed along the normal. Each lead's outer planes keep that bulk's spacing, and the upper ones move as one block. The rest was relaxed with 14 k-points in the plane and 0.2 eV of Gaussian smearing, without spin.", "search": "The learned potentials PET-MAD-XS and PET-MAD proposed forms, in 360 relaxations and short anneals. Those varied each crystal's translation and twin, and the number of each lead's atoms at its face (by whole formula units), which come from or go to its bulk. 2 of 2 independent searches ended within 0.01 J/m² of PET-MAD's lowest. r²SCAN relaxed 3 forms, and the lowest that kept both leads' crystals whole is given. The faces, their terminations and orientation, and the repeat were chosen, and not searched. The interfaces were kept sharp, so mixing and reaction weren't tried.", "resistance": "Landauer transmission at zero bias between two semi-infinite perfect crystals, from plane-wave PAW DFT in our DFT code, in r²SCAN, PBEsol and LAK (the meta-GGA of Lebeda, Aschebrock and Kümmel), all on one structure. The junction's potential comes from a slab of 200 atoms, with about 15 Å or more of each crystal, k-points that span 38 Å or more, a Gaussian smearing of 0.1 eV and no search for lower electronic states. Each crystal's potential comes from a bulk run of its own. The plane waves fade out smoothly around 450 eV in r²SCAN, 360 eV in PBEsol and 570 eV in LAK. The conductance per area, G, is averaged over the electrons' energies at 300 K, with the atoms at rest, and is summed over 74 inequivalent k-points in r²SCAN, on a fixed mesh of 18×8. With G₁ and G₂ the perfect crystals' ballistic conductances, the specific resistance is 1/G − (1/G₁ + 1/G₂)/2, a formula that takes the arriving electrons' directions to be randomised. 1 fΩ m² is 10⁻¹⁵ Ω m².", "adhesion": "The work of adhesion parts two materials. A bare lead is left with a perfect, pure face, for which any atoms come from or go to its bulk. Each half keeps the stack's plane lattice, and was shaken and relaxed by r²SCAN, with no search for reconstructions. The energies are single points with 28 k-points and 0.15 eV of smearing, extrapolated to none, each with a search for lower electronic states, which tries other magnetic orders in r²SCAN only. PBEsol and RPBE use r²SCAN's structures, scaled evenly to their own mean volume of the two leads."}, "checks_and_errors": {"resistance": "This method missed its lab check. On sharp joins of 27 pairs of elemental metals, the main method differed from the resistances measured in cold, mostly sputtered multilayers by a factor of 1.8 on average, with 16 too high, and several off by over threefold. A magnet counted by a quarter of the sum of its two spins' resistances. Without the 4 pairs that mix most in those samples the mean factor was 1.6. Where two pairs' measurements differ by over 75%, it ordered them rightly 83% of the time. Through a layer of h-BN it was many orders of magnitude under the one measurement, whose transferred sheet may not have been in clean contact. We found no usable measurement for a conducting liner, a residue or a compound's join. As a second code, SIESTA with TBtrans repeated 88 of our smaller junctions in PBEsol, on the same structures and by the same formula. Of those, 53 had a liner or residue, and 81 were drawn at random. It gave no result on 2 more. It hadn't finished 2 more. Our DFT code's whole resistance differed from SIESTA's by a median 1.9%, and by at most 17%.", "adhesion": "Works of adhesion missed our lab check, on 12 similar pairs, nearly all with Cu. Clean cells at 0 K differed from the measurements, most of which were made hot, by 99% of their size on average (10 too high).", "our_tests_of_these_stacks": "In 12 stacks, longer leads with refined k-points moved the resistance by under 4%, but by 9% through graphene. In eight, denser k-points moved the work by under 1%. Relaxing 4 Å more of each lead moved the work by up to 3%, and the resistance by up to 4% in six joins and by 5, 9 and 21% through three crystalline films. In 12 joins drawn at random, a search of twice the effort from another seed found a form over 0.01 J/m² lower once, by 0.02 J/m². Another orientation can change both values far more. ", "limits": "A real join is often rough, mixed or contaminated. A small repeat has no widely spaced misfit dislocations, and fixes the crystals' orientation and strain."}, "layers_in_r²SCAN": {"lower Rh": {"crystal": "fcc", "surface_cells": 10, "principal_strains_in_the_plane_percent": [2.5, -2.1], "strain_along_the_normal_percent": -0.1}, "upper RuAl": {"crystal": "CsCl type", "surface_cells": 5, "principal_strains_in_the_plane_percent": [2.2, -2.4], "strain_along_the_normal_percent": 0.0, "least_angle_between_its_closest_rows_and_those_of_the_crystal_below_deg": 0}, "atoms_added_to_the_lower_and_the_upper_lead's_perfect_face": [0, 0]}, "resistance": {"by_method": {"r²SCAN": {"specific_resistance_fOhm_m2": 0.99, "conductance_per_fOhm_m2": 0.6309, "perfect_crystal's_ballistic_conductance_per_fOhm_m2": {"lower Rh": 2.21, "upper RuAl": 1.35}, "percent_of_channels_reflected": {"lower Rh": 71.4, "upper RuAl": 53.4}, "percent_that_must_reflect_for_want_of_a_channel_at_the_same_wavevector_of_this_cell": {"lower Rh": 39.0, "upper RuAl": 0.0}, "change_in_the_resistance_on_every_other_k_point_percent": 1.7}, "PBEsol": {"specific_resistance_fOhm_m2": 0.934, "conductance_per_fOhm_m2": 0.6542, "perfect_crystal's_ballistic_conductance_per_fOhm_m2": {"lower Rh": 2.2, "upper RuAl": 1.36}, "percent_of_channels_reflected": {"lower Rh": 70.2, "upper RuAl": 51.9}, "percent_that_must_reflect_for_want_of_a_channel_at_the_same_wavevector_of_this_cell": {"lower Rh": 38.0, "upper RuAl": 0.0}, "change_in_the_resistance_on_every_other_k_point_percent": 1.3}, "LAK": {"specific_resistance_fOhm_m2": 1.05, "conductance_per_fOhm_m2": 0.607, "perfect_crystal's_ballistic_conductance_per_fOhm_m2": {"lower Rh": 2.23, "upper RuAl": 1.35}, "percent_of_channels_reflected": {"lower Rh": 72.8, "upper RuAl": 54.9}, "percent_that_must_reflect_for_want_of_a_channel_at_the_same_wavevector_of_this_cell": {"lower Rh": 40.0, "upper RuAl": 0.0}, "change_in_the_resistance_on_every_other_k_point_percent": 0.7}}, "range_across_methods_as_percent_of_their_mean": 11.9, "what_it_adds_to_a_via_of_10_by_10_nm_in_r²SCAN_ohm": 9.9, "specific_resistance_if_the_join_scattered_every_electron_at_random_from_r²SCAN's_leads_fOhm_m2": 0.595}, "adhesion": {"lower Rh | upper RuAl": {"work_of_adhesion_J_m2": {"r²SCAN": 4.46, "PBEsol": 4.76, "RPBE": 3.72}, "work_functions_of_the_parted_faces_in_r²SCAN_eV": {"lower half": 5.13, "upper half": 4.79}}}, "with_copper_for_comparison": {"Cu(111) | Rh(111)": {"specific_resistance_fOhm_m2": {"r²SCAN": 0.422, "PBEsol": 0.427, "LAK": 0.418}, "work_of_adhesion_J_m2": {"r²SCAN": 3.27, "PBEsol": 3.48, "RPBE": 2.46}}, "Cu(111) | RuAl(110)": {"specific_resistance_fOhm_m2": {"r²SCAN": 1.05, "PBEsol": 1.0, "LDA": 0.997}, "work_of_adhesion_J_m2": {"r²SCAN": 3.15, "PBEsol": 3.33, "RPBE": 2.43}, "notes": ["r²SCAN's resistance is with spin, and with moments of up to 0.3 μB at or near the join. Without spin the same structure has 1.02 fΩ m² (4% less). PBEsol and LDA lost those moments, which may be an artefact of r²SCAN, so the value without spin is the one to compare across methods."]}}, "bonds_and_charges_in_r²SCAN": {"lower Rh | upper RuAl": {"spacing_of_the_two_first_layers_A": 2.19, "their_ranges_of_heights_A": [0.22, 0.12], "pairs_of_the_two_materials": {"Rh-Al": {"shortest_A": 2.54, "within_3.16_A": {"per_nm2": 22.3, "mean_A": 2.7}}, "Rh-Ru": {"shortest_A": 2.54, "within_3.44_A": {"per_nm2": 27.1, "mean_A": 2.76}}}, "atoms_at_the_interface": {"lower Rh": {"Rh": {"atoms": 10, "mean_bader_charge_e": -0.29, "mean_hirshfeld_moment_muB": -0.01}}, "upper RuAl": {"Ru": {"atoms": 5, "mean_bader_charge_e": -1.44, "mean_hirshfeld_moment_muB": 0.02}, "Al": {"atoms": 5, "mean_bader_charge_e": 2.12, "mean_hirshfeld_moment_muB": 0.0}}}}, "the leads' deeper relaxed planes": {"lower Rh": {"Rh": {"atoms": 20, "mean_bader_charge_e": 0.0, "mean_hirshfeld_moment_muB": -0.06}}, "upper RuAl": {"Ru": {"atoms": 10, "mean_bader_charge_e": -2.18, "mean_hirshfeld_moment_muB": 0.01}, "Al": {"atoms": 10, "mean_bader_charge_e": 2.12, "mean_hirshfeld_moment_muB": 0.0}}}, "net_bader_charge_e_per_nm2": {"lower Rh": -4.6, "upper RuAl": 4.6}}, "notes": ["r²SCAN found moments of up to 0.4 μB in the stack, 0.5 μB in the lower half and 0.4 μB in the upper half, counting the slab's far faces. The other methods' single points lost them, so those moments may be an artefact of r²SCAN."], "structure": {"about": "The relaxed slab. Its first 20 atoms and its next 20 are perfect crystal, which the lower and the upper lead continue.", "cell_A": [[5.2708, 0.0, 0.0], [-1.533, 11.9076, 0.0], [0.0, 0.0, 33.0]], "atoms_A": [["Rh", -0.021, 3.265, 8.692], ["Rh", 3.889, 5.646, 8.692], ["Rh", 2.528, 8.028, 8.692], ["Rh", 1.167, 10.409, 8.692], ["Rh", 1.339, 0.883, 8.692], ["Rh", 2.614, 3.265, 8.692], ["Rh", 1.253, 5.646, 8.692], ["Rh", -0.107, 8.028, 8.692], ["Rh", 3.803, 10.409, 8.692], ["Rh", 3.975, 0.883, 8.692], ["Rh", 3.927, 4.081, 6.5], ["Rh", 2.566, 6.462, 6.5], ["Rh", 1.205, 8.844, 6.5], ["Rh", -0.156, 11.225, 6.5], ["Rh", 0.016, 1.699, 6.5], ["Rh", 1.291, 4.081, 6.5], ["Rh", -0.07, 6.462, 6.5], ["Rh", 3.84, 8.844, 6.5], ["Rh", 2.48, 11.225, 6.5], ["Rh", 2.652, 1.699, 6.5], ["Ru", 2.342, 3.212, 23.775], ["Ru", 4.143, 5.594, 23.775], ["Ru", 0.674, 7.975, 23.775], ["Ru", 2.476, 10.357, 23.775], ["Ru", 0.54, 0.831, 23.775], ["Al", 1.508, 5.594, 23.775], ["Al", 3.31, 7.975, 23.775], ["Al", -0.159, 10.357, 23.775], ["Al", 3.175, 0.831, 23.775], ["Al", -0.294, 3.212, 23.775], ["Ru", 0.607, 4.403, 25.885], ["Ru", 2.409, 6.785, 25.885], ["Ru", -1.06, 9.166, 25.885], ["Ru", 0.742, 11.548, 25.885], ["Ru", 4.076, 2.022, 25.885], ["Al", -0.227, 6.785, 25.885], ["Al", 1.575, 9.166, 25.885], ["Al", 3.377, 11.548, 25.885], ["Al", 1.441, 2.022, 25.885], ["Al", 3.243, 4.403, 25.885], ["Rh", 3.861, 0.774, 15.284], ["Rh", 2.527, 3.208, 15.39], ["Rh", 1.264, 5.653, 15.266], ["Rh", -0.081, 8.014, 15.222], ["Rh", 3.767, 10.38, 15.171], ["Rh", 1.248, 0.804, 15.241], ["Rh", -0.117, 3.161, 15.267], ["Rh", 3.899, 5.614, 15.374], ["Rh", 2.568, 8.048, 15.275], ["Rh", 1.121, 10.364, 15.173], ["Rh", 2.6, 1.643, 13.073], ["Rh", 1.264, 4.014, 13.084], ["Rh", -0.072, 6.384, 13.08], ["Rh", 3.84, 8.765, 13.01], ["Rh", 2.441, 11.153, 13.024], ["Rh", -0.038, 1.636, 13.049], ["Rh", 3.896, 4.011, 13.102], ["Rh", 2.569, 6.388, 13.067], ["Rh", 1.209, 8.757, 13.036], ["Rh", -0.193, 11.162, 13.006], ["Rh", 1.289, 2.453, 10.868], ["Rh", -0.063, 4.823, 10.871], ["Rh", 3.867, 7.2, 10.859], ["Rh", 2.498, 9.584, 10.842], ["Rh", 2.651, 0.073, 10.846], ["Rh", 3.919, 2.452, 10.866], ["Rh", 2.579, 4.828, 10.876], ["Rh", 1.228, 7.194, 10.854], ["Rh", -0.133, 9.588, 10.84], ["Rh", 0.015, 0.07, 10.848], ["Ru", 0.833, 11.609, 17.413], ["Ru", 4.125, 2.078, 17.453], ["Ru", 0.601, 4.398, 17.425], ["Ru", 2.355, 6.725, 17.448], ["Ru", -1.137, 9.11, 17.4], ["Al", 1.475, 2.046, 17.483], ["Al", 3.24, 4.401, 17.518], ["Al", -0.262, 6.754, 17.47], ["Al", 1.51, 9.144, 17.451], ["Al", 3.454, 11.569, 17.459], ["Ru", 0.553, 0.836, 19.544], ["Ru", 2.346, 3.211, 19.567], ["Ru", 4.137, 5.597, 19.563], ["Ru", 0.66, 7.971, 19.537], ["Ru", 2.473, 10.357, 19.527], ["Al", -0.283, 3.222, 19.625], ["Al", 1.494, 5.586, 19.622], ["Al", 3.289, 7.975, 19.59], ["Al", -0.164, 10.355, 19.538], ["Al", 3.195, 0.834, 19.599], ["Ru", 4.079, 2.016, 21.688], ["Ru", 0.608, 4.403, 21.695], ["Ru", 2.408, 6.79, 21.685], ["Ru", -1.058, 9.173, 21.671], ["Ru", 0.739, 11.538, 21.673], ["Al", 3.243, 4.403, 21.68], ["Al", -0.23, 6.787, 21.675], ["Al", 1.575, 9.165, 21.66], ["Al", 3.377, 11.546, 21.662], ["Al", 1.446, 2.019, 21.678]]}, "run_times": ["r²SCAN relaxation of a bulk crystal, in our DFT code (1 atoms): 4 s on 8 vCPUs (AMD EPYC).", "r²SCAN relaxation of a bulk crystal, in our DFT code (2 atoms): 8 s on 16 vCPUs (AMD EPYC).", "r²SCAN relaxation of the bulk crystals on their common plane lattice, in our DFT code (1 atoms): 53 s on 16 vCPUs (AMD EPYC).", "search for the stack's forms with the learned potentials PET-MAD-XS and PET-MAD, 2 runs (100 atoms): 454 to 590 s each on 16 vCPUs (AMD EPYC).", "r²SCAN relaxation of the stack, in our DFT code, 3 runs (100 atoms): 231 to 740 s each on 16 vCPUs (AMD EPYC, Intel Xeon).", "r²SCAN single point, in our DFT code, 3 runs (50 to 100 atoms): 574 to 3,147 s each on 16 vCPUs (AMD EPYC, Intel Xeon).", "r²SCAN relaxation of one of the parted halves, in our DFT code, 2 runs (50 atoms): 65 to 96 s each on 16 vCPUs (AMD EPYC, Intel Xeon).", "PBEsol relaxation of a bulk crystal, in our DFT code (1 atoms): 9 s on 8 vCPUs (AMD EPYC).", "PBEsol relaxation of a bulk crystal, in our DFT code (2 atoms): 9 s on 16 vCPUs (AMD EPYC).", "PBEsol single point, in our DFT code, 2 runs (50 atoms): 197 to 216 s each on 16 vCPUs (Intel Xeon).", "RPBE relaxation of a bulk crystal, in our DFT code (1 atoms): 6 s on 8 vCPUs (AMD EPYC).", "RPBE relaxation of a bulk crystal, in our DFT code (2 atoms): 11 s on 16 vCPUs (AMD EPYC).", "RPBE single point, in our DFT code, 2 runs (50 atoms): 130 to 236 s each on 16 vCPUs (AMD EPYC).", "PBEsol single point, in our DFT code (100 atoms): 218 s on 32 vCPUs (AMD EPYC).", "RPBE single point, in our DFT code (100 atoms): 244 s on 32 vCPUs (AMD EPYC).", "r²SCAN transmission in our DFT code (200 atoms): 94 s on one H100.", "PBEsol transmission in our DFT code (200 atoms): 77 s on one H100.", "LAK transmission in our DFT code (200 atoms): 106 s on one H100."]}